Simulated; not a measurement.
{"formula": "CsAu2F7", "space_group": "C2/c", "property": "spin–orbit splittings at the band edges", "method": {"name": "r²SCAN with spin–orbit coupling", "program": "dft", "known_error": "In our tests on 11 semiconductors with no atom heavier than tellurium, r²SCAN's split-off energies were typically 5% under the measured ones (in Carrier and Wei, arXiv:cond-mat/0403409), while its gaps are usually too narrow, and its spin splittings have had only one test against measurement (Sakano et al., arXiv:1205.3005)."}, "notes": ["The bands, and so the gap, were made self-consistent with spin–orbit coupling, with no atom moved.", "The crystal has an inversion, which with time reversal keeps every level twofold, so no band's spins are split.", "Coordinates of k are in the reciprocal axes of the conventional cell.", "The remaining notes are on the crystal's structure and ground state.", "In our tests on compounds of Rh, Ir, Pd, Pt or Au with oxygen or a halogen, the gap in r²SCAN was typically 30 to 50% narrower than HSE06's, which may itself be too wide.", "With spin–orbit coupling a gap in r²SCAN is usually too narrow, so it needn't be nearer the real one than the gap without."], "structure": {"cell": {"a": 11.452, "b": 10.803, "c": 7.464, "beta": 125.14}, "sites": [["Cs", "4e", 0, 0.193, 0.25], ["Au", "8f", 0.1868, 0.3999, 0.8533], ["F", "4e", 0, 0.6805, 0.25], ["F", "8f", 0.1322, 0.0333, 0.0486], ["F", "8f", 0.1421, 0.453, 0.4478], ["F", "8f", 0.2328, 0.2509, 0.7628]], "relaxed_in": "r²SCAN", "starting_structure": "a calculated one from the Materials Project"}, "values": {"r²SCAN_gap_without_the_coupling_eV": 2.4, "r²SCAN_gap_with_the_coupling_eV": 2.27, "valence_top_at": "Γ", "conduction_bottom_at": "near k = (0.54, 0.04, −0.08)", "valence_spin_splitting_meV": 0, "valence_spin_splitting_coefficient_α_eV_Å": 0, "conduction_spin_splitting_meV": 0, "conduction_spin_splitting_coefficient_α_eV_Å": 0}, "ground_state": {"method": "r²SCAN", "program": "dft", "energy_above_hull_meV_per_atom": 0, "magnetic_order": "none"}, "notes_on_the_results": {"notes": ["Without the coupling, neither edge is a threefold level that lies clear of the other bands, so no split-off energy is given."]}, "run_times": {"this_property": ["r²SCAN+SOC single point with band energies (20 atoms, 3×3×3 k-mesh, with a search for the band edges over many further k-points): 21 s on 16 vCPUs (AMD EPYC)."]}}